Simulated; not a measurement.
{"formula": "Pd5Au7", "space_group": "C2/m", "property": "orbital make-up of the electronic states", "method": {"name": "r²SCAN, with Löwdin's projections of the states", "program": "our DFT code", "known_error": "In our tests on 61 crystals, our DFT code and VASP agreed within 0.05 eV on a centre and 1 point on a share nine times in ten, but another choice of orbitals often changes a share by 10 to 60% of itself, and typically moves a centre by 0.1 eV, or by 0.3 for an early metal's d and 0.7 for a metal's p."}, "notes": ["Our DFT code projects the states on free atoms' orbitals, made orthogonal by Löwdin's method, and our own script averages over energy, so counts and shares are approximate.", "A shell's centre is the mean energy of the middle 80% of its filled states, over all its element's atoms, and its marks are the means around their 10% and 90% points. Its count includes its share of the bonds, so a formally empty shell has one too.", "Energies are from the Fermi level, and states are counted down to −12 eV. A shell may have gaps between its marks, so its centre is a mean and needn't be a level. Weight in a distant band can pull a mark far out, and the centre too.", "Densities of states are of both spins, and are converged to about 5%, except beside narrow peaks and in dips. Those at the Fermi level are averaged over about 0.1 eV, so beside a steep edge they take in its tail.", "The rest of the states lies in shells that aren't named, such as most elements' outer s, or in no orbital, as between the atoms. Most metals' empty p shells aren't projected on, so their neighbours' counts and shares take in part of that weight.", "These states are calculated without spin–orbit coupling, which would split Au 5d."], "structure": {"cell": {"a": 14.673, "b": 2.861, "c": 10.606, "beta": 117.74}, "sites": [["Pd", "2a", 0, 0, 0], ["Pd", "4i", 0.1674, 0, 0.5009], ["Pd", "4i", 0.3064, 0, 0.2524], ["Au", "2d", 0, 0.5, 0.5], ["Au", "4i", 0.0286, 0, 0.7509], ["Au", "4i", 0.3328, 0, 0.9966], ["Au", "4i", 0.3584, 0, 0.7461]], "relaxed_in": "r²SCAN", "starting_structure": "a calculated one from the Alexandria database"}, "values": {"filled_shells": {"Pd 4d": {"electrons_per_atom": 9.4, "centre_eV": -2.01, "lower_mark_eV": -4.6, "upper_mark_eV": -0.5}, "Au 5d": {"electrons_per_atom": 9.7, "centre_eV": -4.03, "lower_mark_eV": -5.9, "upper_mark_eV": -1.6}}, "states_at_the_fermi_level_per_eV_per_atom": 0.36, "mean_states_per_eV_per_atom_in_ranges_from_the_fermi_level": {"−1.5 to 0 eV": 1.51, "−0.3 to 0 eV": 0.59, "0 to 0.3 eV": 0.31, "0 to 1.5 eV": 0.29}, "shares_at_the_fermi_level_percent": {"Pd 4d": 55, "Au 5d": 14, "the rest": 30}, "states_at_the_fermi_level_per_eV_per_atom_of_its_element": {"Pd 4d": 0.47, "Au 5d": 0.088}}, "ground_state": {"method": "r²SCAN", "program": "our DFT code", "energy_above_hull_meV_per_atom": 31, "magnetic_order": "none"}, "notes_on_the_results": {"notes": ["Within 1.5 eV of the Fermi level the density of states, per eV and atom and averaged over about 0.1 eV, is highest (2.10) at −0.65 eV. Within 1.5 eV of the Fermi level it is lowest (0.25) at the upper end of that range."]}, "run_times": {"this_property": ["Our DFT code, r²SCAN single point with density of states (12 atoms, 13×13×13 k-mesh, 24×24×24 k-mesh for the density of states): 13 min on 16 vCPUs (Intel Xeon)."]}}